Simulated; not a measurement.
{"formula": "HfTiRh", "space_group": "P4/mmm", "property": "orbital make-up of the electronic states", "method": {"name": "r²SCAN, with Löwdin's projections of the states", "program": "our DFT code", "known_error": "In our tests on 61 crystals, our DFT code and VASP agreed within 0.05 eV on a centre and 1 point on a share nine times in ten, but another choice of orbitals often changes a share by 10 to 60% of itself, and typically moves a centre by 0.1 eV, or by 0.3 for an early metal's d and 0.7 for a metal's p."}, "notes": ["Our DFT code projects the states on free atoms' orbitals, made orthogonal by Löwdin's method, and our own script averages over energy, so counts and shares are approximate.", "A shell's centre is the mean energy of the middle 80% of its filled states, over all its element's atoms, and its marks are the means around their 10% and 90% points. Its count includes its share of the bonds, so a formally empty shell has one too.", "Energies are from the Fermi level, and states are counted down to −12 eV, or −17 for Hf 5d and Ti 3d. A shell may have gaps between its marks, so its centre is a mean and needn't be a level. Weight in a distant band can pull a mark far out, and the centre too.", "Densities of states are of both spins, and are converged to about 5%, except beside narrow peaks and in dips. Those at the Fermi level are averaged over about 0.1 eV, so beside a steep edge they take in its tail.", "The rest of the states lies in shells that aren't named, such as most elements' outer s, or in no orbital, as between the atoms. Most metals' empty p shells aren't projected on, so their neighbours' counts and shares take in part of that weight.", "These states are calculated without spin–orbit coupling, which would split Hf 5d."], "structure": {"cell": {"a": 3.15, "c": 10.231}, "sites": [["Hf", "2g", 0, 0, 0.3344], ["Ti", "2h", 0.5, 0.5, 0.151], ["Rh", "1a", 0, 0, 0], ["Rh", "1d", 0.5, 0.5, 0.5]], "relaxed_in": "r²SCAN", "starting_structure": "a calculated one from the Open Quantum Materials Database"}, "values": {"filled_shells": {"Hf 5d": {"electrons_per_atom": 3.1, "centre_eV": -2.08, "lower_mark_eV": -4.4, "upper_mark_eV": -0.5}, "Ti 3d": {"electrons_per_atom": 2.8, "centre_eV": -1.61, "lower_mark_eV": -3.9, "upper_mark_eV": -0.4}, "Rh 4d": {"electrons_per_atom": 8.3, "centre_eV": -3.32, "lower_mark_eV": -4.5, "upper_mark_eV": -1.8}}, "states_at_the_fermi_level_per_eV_per_atom": 0.59, "mean_states_per_eV_per_atom_in_ranges_from_the_fermi_level": {"−1.5 to 0 eV": 0.93, "−0.3 to 0 eV": 0.56, "0 to 0.3 eV": 0.69, "0 to 1.5 eV": 1.04}, "shares_at_the_fermi_level_percent": {"Ti 3d": 32, "Hf 5d": 27, "Rh 4d": 26, "the rest": 15}, "states_at_the_fermi_level_per_eV_per_atom_of_its_element": {"Hf 5d": 0.47, "Ti 3d": 0.57, "Rh 4d": 0.46}}, "ground_state": {"method": "r²SCAN", "program": "our DFT code", "energy_above_hull_meV_per_atom": 31, "magnetic_order": "none"}, "notes_on_the_results": {"notes": ["Within 1.5 eV of the Fermi level the density of states, per eV and atom and averaged over about 0.1 eV, is highest (2.35) at −0.75 eV. It stays above half of that from −0.88 to −0.58 eV. Within 1.5 eV of the Fermi level it is lowest (0.49) at the lower end of that range."]}, "run_times": {"this_property": ["Our DFT code, r²SCAN single point with density of states (6 atoms, 484 k-points, 3,087-point k-mesh for the density of states): 23 s on 4 vCPUs (AMD EPYC)."]}}